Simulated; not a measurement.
{"series": "A free film of θ (C2/m) Al2O3 with (001) faces, 6 layers of cations thick, in a 2×1 cell, at its crystal's own lattice, with both faces ended alike", "what_changes": "the ending", "about": "These values are gathered from the members' own records, and the series may have further members that aren't given here. A pair of members is compared in the methods that have both. The methods disagree on it if two put it in opposite orders, each by more than any stated margin, and it's otherwise too close to tell if one is within that margin. Signs are counted likewise. A percentage is null where the mean size is within the margin. Agreement between methods doesn't show that they're right.", "quantities": [{"quantity": "the mean surface energy of its two faces, against free H2O at 0 K, in J/m²", "methods_and_checks": ["Single points, in VASP unless another code is named, on r²SCAN+rVV10 structures that the learned potential PET-MAD searched, at 0 K with static nuclei. One-shot HSE06 is HSE06's energy and levels on r²SCAN+rVV10's orbitals, without self-consistency. r²SCAN+rVV10's adsorption energies of water, with no vibrations, against 10 heats measured on oxides' powders: 39% off on average (our mark is 25%), and 10 are too large in size; the changes between them are 59% off (mark 50%), and 26 of 33 go the right way. This missed our marks. r²SCAN+rVV10's adsorption energies of water and ammonia, with no vibrations, against 6 from thermal desorption off single faces of TiO2 and MgO: 24% off on average (our mark is 25%), and 5 are too large in size; the changes between them are 40% off (mark 50%), and 6 of 6 go the right way. This met our marks. r²SCAN+rVV10's surface energies with water, against 7 measured on powders: 62% off on average (our mark is 25%), and 0 are too large in size; the changes between them are 92% off (mark 50%), and 13 of 17 go the right way. This missed our marks. A search with twice the effort, from another seed, found a lower form, by over 0.02 J/m², in 3 of 34 films with an ending or moved ions that keep their phase. The largest gain was 0.09 J/m², or 8% of their mean surface energy. The records give the forms so found, but a film with no such start may have missed as much."], "members": [{"member": "1 × (H2O taken up) on each face", "note": "It lies on another cut of the crystal than the one that breaks the fewest bonds, on which it ended higher or left its phase. Like films may lie on either cut, and a difference between them can be mainly due to that.", "r²SCAN+rVV10": 0.775, "r²SCAN": 0.627, "PBEsol": 0.562, "LDA": 0.529, "one-shot HSE06": 0.571}, {"member": "2 × (H2O taken up) on each face", "note": "It lies on another cut of the crystal than the one that breaks the fewest bonds, on which it ended higher or left its phase. Like films may lie on either cut, and a difference between them can be mainly due to that.", "r²SCAN+rVV10": -0.195, "r²SCAN": -0.273, "PBEsol": -0.246, "LDA": -0.434, "one-shot HSE06": -0.218}, {"member": "3 × (H2O taken up) on each face", "note": "It lies on another cut of the crystal than the one that breaks the fewest bonds, on which it ended higher or left its phase. Like films may lie on either cut, and a difference between them can be mainly due to that. Some of its molecules are on no cation, and its levels depend on how those are turned, so they aren't compared.", "r²SCAN+rVV10": -0.513, "r²SCAN": -0.54, "PBEsol": -0.54, "LDA": -0.854, "one-shot HSE06": -0.427}, {"member": "5 × (H2O taken up) on each face", "note": "It lies on another cut of the crystal than the one that breaks the fewest bonds, on which it ended higher or left its phase. Like films may lie on either cut, and a difference between them can be mainly due to that. Some of its molecules are on no cation, and its levels depend on how those are turned, so they aren't compared.", "r²SCAN+rVV10": -1.247, "r²SCAN": -1.169, "PBEsol": -1.253, "LDA": -1.884, "one-shot HSE06": -0.937}], "agreement": {"margin": 0.02, "all methods": {"on_each_member's_sign": {"agree": 4, "disagree": 0}, "on_each_pair's_order": {"agree": 6, "disagree": 0}}, "r²SCAN against r²SCAN+rVV10": {"on_each_member's_sign": {"agree": 4, "disagree": 0}, "on_each_pair's_order": {"agree": 6, "disagree": 0}, "mean_difference": -0.0437, "mean_absolute_difference_as_percent_of_the_mean_size": 12.1, "mean_absolute_difference_in_changes_between_members_as_percent_of_their_mean_size": 11.4}, "PBEsol against r²SCAN+rVV10": {"on_each_member's_sign": {"agree": 4, "disagree": 0}, "on_each_pair's_order": {"agree": 6, "disagree": 0}, "mean_difference": -0.0742, "mean_absolute_difference_as_percent_of_the_mean_size": 10.9, "mean_absolute_difference_in_changes_between_members_as_percent_of_their_mean_size": 10.1}, "LDA against r²SCAN+rVV10": {"on_each_member's_sign": {"agree": 4, "disagree": 0}, "on_each_pair's_order": {"agree": 6, "disagree": 0}, "mean_difference": -0.366, "mean_absolute_difference_as_percent_of_the_mean_size": 53.6, "mean_absolute_difference_in_changes_between_members_as_percent_of_their_mean_size": 20.2}, "one-shot HSE06 against r²SCAN+rVV10": {"on_each_member's_sign": {"agree": 4, "disagree": 0}, "on_each_pair's_order": {"agree": 6, "disagree": 0}, "mean_difference": 0.0423, "mean_absolute_difference_as_percent_of_the_mean_size": 22.8, "mean_absolute_difference_in_changes_between_members_as_percent_of_their_mean_size": 25.9}}}, {"quantity": "the film's energy over the compound's usual crystal, against free H2O at 0 K, in meV per cation", "methods_and_checks": ["Single points, in VASP unless another code is named, on r²SCAN+rVV10 structures that the learned potential PET-MAD searched, at 0 K with static nuclei. One-shot HSE06 is HSE06's energy and levels on r²SCAN+rVV10's orbitals, without self-consistency. r²SCAN+rVV10's adsorption energies of water, with no vibrations, against 10 heats measured on oxides' powders: 39% off on average (our mark is 25%), and 10 are too large in size; the changes between them are 59% off (mark 50%), and 26 of 33 go the right way. This missed our marks. r²SCAN+rVV10's adsorption energies of water and ammonia, with no vibrations, against 6 from thermal desorption off single faces of TiO2 and MgO: 24% off on average (our mark is 25%), and 5 are too large in size; the changes between them are 40% off (mark 50%), and 6 of 6 go the right way. This met our marks. r²SCAN+rVV10's surface energies with water, against 7 measured on powders: 62% off on average (our mark is 25%), and 0 are too large in size; the changes between them are 92% off (mark 50%), and 13 of 17 go the right way. This missed our marks. A search with twice the effort, from another seed, found a lower form, by over 0.02 J/m², in 3 of 34 films with an ending or moved ions that keep their phase. The largest gain was 0.09 J/m², or 8% of their mean surface energy. The records give the forms so found, but a film with no such start may have missed as much."], "members": [{"member": "1 × (H2O taken up) on each face", "note": "It lies on another cut of the crystal than the one that breaks the fewest bonds, on which it ended higher or left its phase. Like films may lie on either cut, and a difference between them can be mainly due to that.", "r²SCAN+rVV10": 214.8, "r²SCAN": 166.0, "PBEsol": 194.6, "LDA": 221.8, "one-shot HSE06": 146.6}, {"member": "2 × (H2O taken up) on each face", "note": "It lies on another cut of the crystal than the one that breaks the fewest bonds, on which it ended higher or left its phase. Like films may lie on either cut, and a difference between them can be mainly due to that.", "r²SCAN+rVV10": 42.2, "r²SCAN": 6.1, "PBEsol": 51.0, "LDA": 50.7, "one-shot HSE06": 6.4}, {"member": "3 × (H2O taken up) on each face", "note": "It lies on another cut of the crystal than the one that breaks the fewest bonds, on which it ended higher or left its phase. Like films may lie on either cut, and a difference between them can be mainly due to that. Some of its molecules are on no cation, and its levels depend on how those are turned, so they aren't compared.", "r²SCAN+rVV10": -14.3, "r²SCAN": -41.3, "PBEsol": -1.4, "LDA": -24.1, "one-shot HSE06": -30.8}, {"member": "5 × (H2O taken up) on each face", "note": "It lies on another cut of the crystal than the one that breaks the fewest bonds, on which it ended higher or left its phase. Like films may lie on either cut, and a difference between them can be mainly due to that. Some of its molecules are on no cation, and its levels depend on how those are turned, so they aren't compared.", "r²SCAN+rVV10": -144.8, "r²SCAN": -153.2, "PBEsol": -128.1, "LDA": -207.2, "one-shot HSE06": -121.5}], "agreement": {"margin": 3.0, "all methods": {"on_each_member's_sign": {"agree": 3, "disagree": 0, "too_close_to_tell": 1}, "on_each_pair's_order": {"agree": 6, "disagree": 0}}, "r²SCAN against r²SCAN+rVV10": {"on_each_member's_sign": {"agree": 4, "disagree": 0}, "on_each_pair's_order": {"agree": 6, "disagree": 0}, "mean_difference": -30.1, "mean_absolute_difference_as_percent_of_the_mean_size": 28.9, "mean_absolute_difference_in_changes_between_members_as_percent_of_their_mean_size": 11.5}, "PBEsol against r²SCAN+rVV10": {"on_each_member's_sign": {"agree": 3, "disagree": 0, "too_close_to_tell": 1}, "on_each_pair's_order": {"agree": 6, "disagree": 0}, "mean_difference": 4.55, "mean_absolute_difference_as_percent_of_the_mean_size": 14.1, "mean_absolute_difference_in_changes_between_members_as_percent_of_their_mean_size": 10.1}, "LDA against r²SCAN+rVV10": {"on_each_member's_sign": {"agree": 4, "disagree": 0}, "on_each_pair's_order": {"agree": 6, "disagree": 0}, "mean_difference": -14.2, "mean_absolute_difference_as_percent_of_the_mean_size": 21.1, "mean_absolute_difference_in_changes_between_members_as_percent_of_their_mean_size": 20.2}, "one-shot HSE06 against r²SCAN+rVV10": {"on_each_member's_sign": {"agree": 4, "disagree": 0}, "on_each_pair's_order": {"agree": 6, "disagree": 0}, "mean_difference": -24.3, "mean_absolute_difference_as_percent_of_the_mean_size": 34.6, "mean_absolute_difference_in_changes_between_members_as_percent_of_their_mean_size": 25.9}}}, {"quantity": "the film's gap, in eV", "methods_and_checks": [{"for": ["1 × (H2O taken up) on each face", "2 × (H2O taken up) on each face", "3 × (H2O taken up) on each face", "5 × (H2O taken up) on each face", "2 × (HF taken up) on each face", "3 × (HF taken up) on each face", "2 × (HCl taken up) on each face", "1 × (NH3 taken up) on each face", "2 × (NH3 taken up) on each face", "2 × (O replaced by NH) on each face"], "about": "Single points, in VASP unless another code is named, on r²SCAN+rVV10 structures that the learned potential PET-MAD searched, at 0 K with static nuclei. One-shot HSE06 is HSE06's energy and levels on r²SCAN+rVV10's orbitals, without self-consistency. The crystals' ionisation energies in HSE06, one-shot or self-consistent, against 9 from photoemission on oxides and GaN: 7% off on average (our mark is 10%), and 3 are too large in size; the changes between them are 71% off (mark 50%), and 24 of 27 go the right way. This missed our marks. A search with twice the effort, from another seed, found a lower form, by over 0.02 J/m², in 3 of 34 films with an ending or moved ions that keep their phase. The largest gain was 0.09 J/m², or 8% of their mean surface energy. The records give the forms so found, but a film with no such start may have missed as much. With hydrogen on the faces, the levels depend on which of several nearly tied arrangements is lowest. In 33 of our first 94 watered films with several forms, those within 0.1 eV of each other differed by over 0.5 eV in the vacuum's step, and by up to 1.9 eV, or 30% of an ionisation energy. One-shot gaps are wider than self-consistent ones by 10% in TiO2, 32% in CeO2, and within 5% of them in our other compounds that had both."}, {"for": ["1 × (O replaced by 2 F) on each face", "2 × (O replaced by 2 F) on each face", "1 × (O replaced by 2 Cl) on each face", "1 × (3 O replaced by 2 N) on each face", "1 × (O added as a peroxide) on each face"], "about": "Single points, in VASP unless another code is named, on r²SCAN+rVV10 structures that the learned potential PET-MAD searched, at 0 K with static nuclei. One-shot HSE06 is HSE06's energy and levels on r²SCAN+rVV10's orbitals, without self-consistency. The crystals' ionisation energies in HSE06, one-shot or self-consistent, against 9 from photoemission on oxides and GaN: 7% off on average (our mark is 10%), and 3 are too large in size; the changes between them are 71% off (mark 50%), and 24 of 27 go the right way. This missed our marks. A search with twice the effort, from another seed, found a lower form, by over 0.02 J/m², in 3 of 34 films with an ending or moved ions that keep their phase. The largest gain was 0.09 J/m², or 8% of their mean surface energy. The records give the forms so found, but a film with no such start may have missed as much. One-shot gaps are wider than self-consistent ones by 10% in TiO2, 32% in CeO2, and within 5% of them in our other compounds that had both."}], "members": [{"member": "1 × (H2O taken up) on each face", "note": "It lies on another cut of the crystal than the one that breaks the fewest bonds, on which it ended higher or left its phase. Like films may lie on either cut, and a difference between them can be mainly due to that.", "r²SCAN+rVV10": 5.02, "one-shot HSE06": 6.07}, {"member": "2 × (H2O taken up) on each face", "note": "It lies on another cut of the crystal than the one that breaks the fewest bonds, on which it ended higher or left its phase. Like films may lie on either cut, and a difference between them can be mainly due to that.", "r²SCAN+rVV10": 4.99, "one-shot HSE06": 5.85}, {"member": "3 × (H2O taken up) on each face", "note": "It lies on another cut of the crystal than the one that breaks the fewest bonds, on which it ended higher or left its phase. Like films may lie on either cut, and a difference between them can be mainly due to that. Some of its molecules are on no cation, and its levels depend on how those are turned, so they aren't compared."}, {"member": "5 × (H2O taken up) on each face", "note": "It lies on another cut of the crystal than the one that breaks the fewest bonds, on which it ended higher or left its phase. Like films may lie on either cut, and a difference between them can be mainly due to that. Some of its molecules are on no cation, and its levels depend on how those are turned, so they aren't compared."}, {"member": "2 × (HF taken up) on each face", "note": "It lies on another cut of the crystal than the one that breaks the fewest bonds, on which it ended higher or left its phase. Like films may lie on either cut, and a difference between them can be mainly due to that.", "r²SCAN+rVV10": 5.66, "one-shot HSE06": 6.65}, {"member": "3 × (HF taken up) on each face", "note": "It lies on another cut of the crystal than the one that breaks the fewest bonds, on which it ended higher or left its phase. Like films may lie on either cut, and a difference between them can be mainly due to that. Some of its molecules are on no cation, and its levels depend on how those are turned, so they aren't compared."}, {"member": "2 × (HCl taken up) on each face", "note": "The bare film that its change counts from lies on another cut of the crystal, so that change includes rearranging the film from one cut to the other.", "r²SCAN+rVV10": 3.62, "one-shot HSE06": 4.43}, {"member": "1 × (NH3 taken up) on each face", "note": "It lies on another cut of the crystal than the one that breaks the fewest bonds, on which it ended higher or left its phase. Like films may lie on either cut, and a difference between them can be mainly due to that.", "r²SCAN+rVV10": 4.68, "one-shot HSE06": 5.67}, {"member": "2 × (NH3 taken up) on each face", "note": "It lies on another cut of the crystal than the one that breaks the fewest bonds, on which it ended higher or left its phase. Like films may lie on either cut, and a difference between them can be mainly due to that.", "r²SCAN+rVV10": 3.55, "one-shot HSE06": 4.28}, {"member": "1 × (O replaced by 2 F) on each face", "note": "It lies on another cut of the crystal than the one that breaks the fewest bonds, on which it ended higher or left its phase. Like films may lie on either cut, and a difference between them can be mainly due to that.", "r²SCAN+rVV10": 4.44, "one-shot HSE06": 5.51}, {"member": "2 × (O replaced by 2 F) on each face", "note": "It lies on another cut of the crystal than the one that breaks the fewest bonds, on which it ended higher or left its phase. Like films may lie on either cut, and a difference between them can be mainly due to that.", "r²SCAN+rVV10": 5.74, "one-shot HSE06": 6.75}, {"member": "1 × (O replaced by 2 Cl) on each face", "note": "The bare film that its change counts from lies on another cut of the crystal, so that change includes rearranging the film from one cut to the other.", "r²SCAN+rVV10": 5.19, "one-shot HSE06": 6.17}, {"member": "2 × (O replaced by NH) on each face", "note": "It lies on another cut of the crystal than the one that breaks the fewest bonds, on which it ended higher or left its phase. Like films may lie on either cut, and a difference between them can be mainly due to that.", "r²SCAN+rVV10": 3.9, "one-shot HSE06": 4.71}, {"member": "1 × (3 O replaced by 2 N) on each face", "note": "It lies on another cut of the crystal than the one that breaks the fewest bonds, on which it ended higher or left its phase. Like films may lie on either cut, and a difference between them can be mainly due to that.", "r²SCAN+rVV10": 4.04, "one-shot HSE06": 4.91}, {"member": "1 × (O added as a peroxide) on each face", "note": "The bare film that its change counts from lies on another cut of the crystal, so that change includes rearranging the film from one cut to the other.", "r²SCAN+rVV10": 3.68, "one-shot HSE06": 5.15}], "agreement": {"margin": 0.05, "one-shot HSE06 against r²SCAN+rVV10": {"on_each_member's_sign": {"agree": 12, "disagree": 0}, "on_each_pair's_order": {"agree": 63, "disagree": 2, "too_close_to_tell": 1}, "mean_difference": 0.97, "mean_absolute_difference_as_percent_of_the_mean_size": 21.4, "mean_absolute_difference_in_changes_between_members_as_percent_of_their_mean_size": 21.5}}}, {"quantity": "the crystal's ionisation energy through the film's faces, as their mean, in eV", "methods_and_checks": [{"for": ["1 × (H2O taken up) on each face", "2 × (H2O taken up) on each face", "3 × (H2O taken up) on each face", "5 × (H2O taken up) on each face", "2 × (HF taken up) on each face", "3 × (HF taken up) on each face", "2 × (HCl taken up) on each face", "1 × (NH3 taken up) on each face", "2 × (NH3 taken up) on each face", "2 × (O replaced by NH) on each face"], "about": "Single points, in VASP unless another code is named, on r²SCAN+rVV10 structures that the learned potential PET-MAD searched, at 0 K with static nuclei. One-shot HSE06 is HSE06's energy and levels on r²SCAN+rVV10's orbitals, without self-consistency. The crystals' ionisation energies in HSE06, one-shot or self-consistent, against 9 from photoemission on oxides and GaN: 7% off on average (our mark is 10%), and 3 are too large in size; the changes between them are 71% off (mark 50%), and 24 of 27 go the right way. This missed our marks. A search with twice the effort, from another seed, found a lower form, by over 0.02 J/m², in 3 of 34 films with an ending or moved ions that keep their phase. The largest gain was 0.09 J/m², or 8% of their mean surface energy. The records give the forms so found, but a film with no such start may have missed as much. With hydrogen on the faces, the levels depend on which of several nearly tied arrangements is lowest. In 33 of our first 94 watered films with several forms, those within 0.1 eV of each other differed by over 0.5 eV in the vacuum's step, and by up to 1.9 eV, or 30% of an ionisation energy. One-shot gaps are wider than self-consistent ones by 10% in TiO2, 32% in CeO2, and within 5% of them in our other compounds that had both."}, {"for": ["1 × (O replaced by 2 F) on each face", "2 × (O replaced by 2 F) on each face", "1 × (O replaced by 2 Cl) on each face", "1 × (3 O replaced by 2 N) on each face", "1 × (O added as a peroxide) on each face"], "about": "Single points, in VASP unless another code is named, on r²SCAN+rVV10 structures that the learned potential PET-MAD searched, at 0 K with static nuclei. One-shot HSE06 is HSE06's energy and levels on r²SCAN+rVV10's orbitals, without self-consistency. The crystals' ionisation energies in HSE06, one-shot or self-consistent, against 9 from photoemission on oxides and GaN: 7% off on average (our mark is 10%), and 3 are too large in size; the changes between them are 71% off (mark 50%), and 24 of 27 go the right way. This missed our marks. A search with twice the effort, from another seed, found a lower form, by over 0.02 J/m², in 3 of 34 films with an ending or moved ions that keep their phase. The largest gain was 0.09 J/m², or 8% of their mean surface energy. The records give the forms so found, but a film with no such start may have missed as much. One-shot gaps are wider than self-consistent ones by 10% in TiO2, 32% in CeO2, and within 5% of them in our other compounds that had both."}], "members": [{"member": "1 × (H2O taken up) on each face", "note": "It lies on another cut of the crystal than the one that breaks the fewest bonds, on which it ended higher or left its phase. Like films may lie on either cut, and a difference between them can be mainly due to that.", "r²SCAN+rVV10": 7.39, "one-shot HSE06": 8.23}, {"member": "2 × (H2O taken up) on each face", "note": "It lies on another cut of the crystal than the one that breaks the fewest bonds, on which it ended higher or left its phase. Like films may lie on either cut, and a difference between them can be mainly due to that.", "r²SCAN+rVV10": 5.9, "one-shot HSE06": 6.75}, {"member": "3 × (H2O taken up) on each face", "note": "It lies on another cut of the crystal than the one that breaks the fewest bonds, on which it ended higher or left its phase. Like films may lie on either cut, and a difference between them can be mainly due to that. Some of its molecules are on no cation, and its levels depend on how those are turned, so they aren't compared."}, {"member": "5 × (H2O taken up) on each face", "note": "It lies on another cut of the crystal than the one that breaks the fewest bonds, on which it ended higher or left its phase. Like films may lie on either cut, and a difference between them can be mainly due to that. Some of its molecules are on no cation, and its levels depend on how those are turned, so they aren't compared."}, {"member": "2 × (HF taken up) on each face", "note": "It lies on another cut of the crystal than the one that breaks the fewest bonds, on which it ended higher or left its phase. Like films may lie on either cut, and a difference between them can be mainly due to that.", "r²SCAN+rVV10": 7.27, "one-shot HSE06": 8.11}, {"member": "3 × (HF taken up) on each face", "note": "It lies on another cut of the crystal than the one that breaks the fewest bonds, on which it ended higher or left its phase. Like films may lie on either cut, and a difference between them can be mainly due to that. Some of its molecules are on no cation, and its levels depend on how those are turned, so they aren't compared."}, {"member": "2 × (HCl taken up) on each face", "note": "The bare film that its change counts from lies on another cut of the crystal, so that change includes rearranging the film from one cut to the other.", "r²SCAN+rVV10": 8.28, "one-shot HSE06": 9.12}, {"member": "1 × (NH3 taken up) on each face", "note": "It lies on another cut of the crystal than the one that breaks the fewest bonds, on which it ended higher or left its phase. Like films may lie on either cut, and a difference between them can be mainly due to that.", "r²SCAN+rVV10": 6.7, "one-shot HSE06": 7.55}, {"member": "2 × (NH3 taken up) on each face", "note": "It lies on another cut of the crystal than the one that breaks the fewest bonds, on which it ended higher or left its phase. Like films may lie on either cut, and a difference between them can be mainly due to that.", "r²SCAN+rVV10": 5.31, "one-shot HSE06": 6.15}, {"member": "1 × (O replaced by 2 F) on each face", "note": "It lies on another cut of the crystal than the one that breaks the fewest bonds, on which it ended higher or left its phase. Like films may lie on either cut, and a difference between them can be mainly due to that.", "r²SCAN+rVV10": 8.35, "one-shot HSE06": 9.2}, {"member": "2 × (O replaced by 2 F) on each face", "note": "It lies on another cut of the crystal than the one that breaks the fewest bonds, on which it ended higher or left its phase. Like films may lie on either cut, and a difference between them can be mainly due to that.", "r²SCAN+rVV10": 8.44, "one-shot HSE06": 9.29}, {"member": "1 × (O replaced by 2 Cl) on each face", "note": "The bare film that its change counts from lies on another cut of the crystal, so that change includes rearranging the film from one cut to the other.", "r²SCAN+rVV10": 8.58, "one-shot HSE06": 9.42}, {"member": "2 × (O replaced by NH) on each face", "note": "It lies on another cut of the crystal than the one that breaks the fewest bonds, on which it ended higher or left its phase. Like films may lie on either cut, and a difference between them can be mainly due to that.", "r²SCAN+rVV10": 7.3, "one-shot HSE06": 8.14}, {"member": "1 × (3 O replaced by 2 N) on each face", "note": "It lies on another cut of the crystal than the one that breaks the fewest bonds, on which it ended higher or left its phase. Like films may lie on either cut, and a difference between them can be mainly due to that.", "r²SCAN+rVV10": 7.3, "one-shot HSE06": 8.14}, {"member": "1 × (O added as a peroxide) on each face", "note": "The bare film that its change counts from lies on another cut of the crystal, so that change includes rearranging the film from one cut to the other.", "r²SCAN+rVV10": 7.6, "one-shot HSE06": 8.44}], "agreement": {"margin": 0.05, "one-shot HSE06 against r²SCAN+rVV10": {"on_each_member's_sign": {"agree": 12, "disagree": 0}, "on_each_pair's_order": {"agree": 63, "disagree": 0, "too_close_to_tell": 3}, "mean_difference": 0.843, "mean_absolute_difference_as_percent_of_the_mean_size": 11.4, "mean_absolute_difference_in_changes_between_members_as_percent_of_their_mean_size": 0.4}}}, {"quantity": "the energy of the change from the bare film, against free H2O at 0 K, in eV for each (H2O taken up)", "methods_and_checks": ["Single points, in VASP unless another code is named, on r²SCAN+rVV10 structures that the learned potential PET-MAD searched, at 0 K with static nuclei. One-shot HSE06 is HSE06's energy and levels on r²SCAN+rVV10's orbitals, without self-consistency. r²SCAN+rVV10's adsorption energies of water, with no vibrations, against 10 heats measured on oxides' powders: 39% off on average (our mark is 25%), and 10 are too large in size; the changes between them are 59% off (mark 50%), and 26 of 33 go the right way. This missed our marks. r²SCAN+rVV10's adsorption energies of water and ammonia, with no vibrations, against 6 from thermal desorption off single faces of TiO2 and MgO: 24% off on average (our mark is 25%), and 5 are too large in size; the changes between them are 40% off (mark 50%), and 6 of 6 go the right way. This met our marks. r²SCAN+rVV10's surface energies with water, against 7 measured on powders: 62% off on average (our mark is 25%), and 0 are too large in size; the changes between them are 92% off (mark 50%), and 13 of 17 go the right way. This missed our marks. A search with twice the effort, from another seed, found a lower form, by over 0.02 J/m², in 3 of 34 films with an ending or moved ions that keep their phase. The largest gain was 0.09 J/m², or 8% of their mean surface energy. The records give the forms so found, but a film with no such start may have missed as much."], "members": [{"member": "1 × (H2O taken up) on each face", "note": "It lies on another cut of the crystal than the one that breaks the fewest bonds, on which it ended higher or left its phase. Like films may lie on either cut, and a difference between them can be mainly due to that.", "r²SCAN+rVV10": -2.536, "r²SCAN": -2.393, "PBEsol": -2.448, "LDA": -2.937, "one-shot HSE06": -2.206}, {"member": "2 × (H2O taken up) on each face", "note": "It lies on another cut of the crystal than the one that breaks the fewest bonds, on which it ended higher or left its phase. Like films may lie on either cut, and a difference between them can be mainly due to that.", "r²SCAN+rVV10": -2.304, "r²SCAN": -2.156, "PBEsol": -2.086, "LDA": -2.495, "one-shot HSE06": -1.944}, {"member": "3 × (H2O taken up) on each face", "note": "It lies on another cut of the crystal than the one that breaks the fewest bonds, on which it ended higher or left its phase. Like films may lie on either cut, and a difference between them can be mainly due to that. Some of its molecules are on no cation, and its levels depend on how those are turned, so they aren't compared.", "r²SCAN+rVV10": -1.762, "r²SCAN": -1.627, "PBEsol": -1.6, "LDA": -1.963, "one-shot HSE06": -1.445}, {"member": "5 × (H2O taken up) on each face", "note": "It lies on another cut of the crystal than the one that breaks the fewest bonds, on which it ended higher or left its phase. Like films may lie on either cut, and a difference between them can be mainly due to that. Some of its molecules are on no cation, and its levels depend on how those are turned, so they aren't compared.", "r²SCAN+rVV10": -1.37, "r²SCAN": -1.245, "PBEsol": -1.264, "LDA": -1.617, "one-shot HSE06": -1.085}], "agreement": {"margin": 0.03, "all methods": {"on_each_member's_sign": {"agree": 4, "disagree": 0}, "on_each_pair's_order": {"agree": 6, "disagree": 0}}, "r²SCAN against r²SCAN+rVV10": {"on_each_member's_sign": {"agree": 4, "disagree": 0}, "on_each_pair's_order": {"agree": 6, "disagree": 0}, "mean_difference": 0.138, "mean_absolute_difference_as_percent_of_the_mean_size": 6.9, "mean_absolute_difference_in_changes_between_members_as_percent_of_their_mean_size": 1.9}, "PBEsol against r²SCAN+rVV10": {"on_each_member's_sign": {"agree": 4, "disagree": 0}, "on_each_pair's_order": {"agree": 6, "disagree": 0}, "mean_difference": 0.144, "mean_absolute_difference_as_percent_of_the_mean_size": 7.2, "mean_absolute_difference_in_changes_between_members_as_percent_of_their_mean_size": 11.0}, "LDA against r²SCAN+rVV10": {"on_each_member's_sign": {"agree": 4, "disagree": 0}, "on_each_pair's_order": {"agree": 6, "disagree": 0}, "mean_difference": -0.26, "mean_absolute_difference_as_percent_of_the_mean_size": 13.0, "mean_absolute_difference_in_changes_between_members_as_percent_of_their_mean_size": 16.7}, "one-shot HSE06 against r²SCAN+rVV10": {"on_each_member's_sign": {"agree": 4, "disagree": 0}, "on_each_pair's_order": {"agree": 6, "disagree": 0}, "mean_difference": 0.323, "mean_absolute_difference_as_percent_of_the_mean_size": 16.2, "mean_absolute_difference_in_changes_between_members_as_percent_of_their_mean_size": 5.9}}}, {"quantity": "the mean surface stress, in N/m", "methods_and_checks": ["Single points, in VASP unless another code is named, on r²SCAN+rVV10 structures that the learned potential PET-MAD searched, at 0 K with static nuclei. One-shot HSE06 is HSE06's energy and levels on r²SCAN+rVV10's orbitals, without self-consistency. It hasn't been checked against measurements. A search with twice the effort, from another seed, found a lower form, by over 0.02 J/m², in 3 of 34 films with an ending or moved ions that keep their phase. The largest gain was 0.09 J/m², or 8% of their mean surface energy. The records give the forms so found, but a film with no such start may have missed as much."], "members": [{"member": "1 × (H2O taken up) on each face", "note": "It lies on another cut of the crystal than the one that breaks the fewest bonds, on which it ended higher or left its phase. Like films may lie on either cut, and a difference between them can be mainly due to that.", "r²SCAN+rVV10": -2.3}, {"member": "2 × (H2O taken up) on each face", "note": "It lies on another cut of the crystal than the one that breaks the fewest bonds, on which it ended higher or left its phase. Like films may lie on either cut, and a difference between them can be mainly due to that.", "r²SCAN+rVV10": -1.67}, {"member": "3 × (H2O taken up) on each face", "note": "It lies on another cut of the crystal than the one that breaks the fewest bonds, on which it ended higher or left its phase. Like films may lie on either cut, and a difference between them can be mainly due to that. Some of its molecules are on no cation, and its levels depend on how those are turned, so they aren't compared.", "r²SCAN+rVV10": -1.43}, {"member": "5 × (H2O taken up) on each face", "note": "It lies on another cut of the crystal than the one that breaks the fewest bonds, on which it ended higher or left its phase. Like films may lie on either cut, and a difference between them can be mainly due to that. Some of its molecules are on no cation, and its levels depend on how those are turned, so they aren't compared.", "r²SCAN+rVV10": -1.6}, {"member": "2 × (HF taken up) on each face", "note": "It lies on another cut of the crystal than the one that breaks the fewest bonds, on which it ended higher or left its phase. Like films may lie on either cut, and a difference between them can be mainly due to that.", "r²SCAN+rVV10": -0.97}, {"member": "3 × (HF taken up) on each face", "note": "It lies on another cut of the crystal than the one that breaks the fewest bonds, on which it ended higher or left its phase. Like films may lie on either cut, and a difference between them can be mainly due to that. Some of its molecules are on no cation, and its levels depend on how those are turned, so they aren't compared.", "r²SCAN+rVV10": -0.8}, {"member": "2 × (HCl taken up) on each face", "note": "The bare film that its change counts from lies on another cut of the crystal, so that change includes rearranging the film from one cut to the other.", "r²SCAN+rVV10": -3.24}, {"member": "1 × (NH3 taken up) on each face", "note": "It lies on another cut of the crystal than the one that breaks the fewest bonds, on which it ended higher or left its phase. Like films may lie on either cut, and a difference between them can be mainly due to that.", "r²SCAN+rVV10": -2.48}, {"member": "2 × (NH3 taken up) on each face", "note": "It lies on another cut of the crystal than the one that breaks the fewest bonds, on which it ended higher or left its phase. Like films may lie on either cut, and a difference between them can be mainly due to that.", "r²SCAN+rVV10": -2.18}, {"member": "1 × (O replaced by 2 F) on each face", "note": "It lies on another cut of the crystal than the one that breaks the fewest bonds, on which it ended higher or left its phase. Like films may lie on either cut, and a difference between them can be mainly due to that.", "r²SCAN+rVV10": -2.29}, {"member": "2 × (O replaced by 2 F) on each face", "note": "It lies on another cut of the crystal than the one that breaks the fewest bonds, on which it ended higher or left its phase. Like films may lie on either cut, and a difference between them can be mainly due to that.", "r²SCAN+rVV10": -0.71}, {"member": "1 × (O replaced by 2 Cl) on each face", "note": "The bare film that its change counts from lies on another cut of the crystal, so that change includes rearranging the film from one cut to the other.", "r²SCAN+rVV10": 1.19}, {"member": "2 × (O replaced by NH) on each face", "note": "It lies on another cut of the crystal than the one that breaks the fewest bonds, on which it ended higher or left its phase. Like films may lie on either cut, and a difference between them can be mainly due to that.", "r²SCAN+rVV10": -2.31}, {"member": "1 × (3 O replaced by 2 N) on each face", "note": "It lies on another cut of the crystal than the one that breaks the fewest bonds, on which it ended higher or left its phase. Like films may lie on either cut, and a difference between them can be mainly due to that.", "r²SCAN+rVV10": -1.51}, {"member": "1 × (O added as a peroxide) on each face", "note": "The bare film that its change counts from lies on another cut of the crystal, so that change includes rearranging the film from one cut to the other.", "r²SCAN+rVV10": 4.48}]}, {"quantity": "the mean surface energy of its two faces, against free HF at 0 K, in J/m²", "methods_and_checks": ["Single points, in VASP unless another code is named, on r²SCAN+rVV10 structures that the learned potential PET-MAD searched, at 0 K with static nuclei. One-shot HSE06 is HSE06's energy and levels on r²SCAN+rVV10's orbitals, without self-consistency. It hasn't been checked against measurements. A search with twice the effort, from another seed, found a lower form, by over 0.02 J/m², in 3 of 34 films with an ending or moved ions that keep their phase. The largest gain was 0.09 J/m², or 8% of their mean surface energy. The records give the forms so found, but a film with no such start may have missed as much."], "members": [{"member": "2 × (HF taken up) on each face", "note": "It lies on another cut of the crystal than the one that breaks the fewest bonds, on which it ended higher or left its phase. Like films may lie on either cut, and a difference between them can be mainly due to that.", "r²SCAN+rVV10": -0.697, "r²SCAN": -0.806, "PBEsol": -0.705, "LDA": -0.857, "one-shot HSE06": -0.738}, {"member": "3 × (HF taken up) on each face", "note": "It lies on another cut of the crystal than the one that breaks the fewest bonds, on which it ended higher or left its phase. Like films may lie on either cut, and a difference between them can be mainly due to that. Some of its molecules are on no cation, and its levels depend on how those are turned, so they aren't compared.", "r²SCAN+rVV10": -1.136, "r²SCAN": -1.219, "PBEsol": -1.078, "LDA": -1.309, "one-shot HSE06": -1.099}], "agreement": {"margin": 0.02, "all methods": {"on_each_member's_sign": {"agree": 2, "disagree": 0}, "on_each_pair's_order": {"agree": 1, "disagree": 0}}, "r²SCAN against r²SCAN+rVV10": {"on_each_member's_sign": {"agree": 2, "disagree": 0}, "on_each_pair's_order": {"agree": 1, "disagree": 0}, "mean_difference": -0.096, "mean_absolute_difference_as_percent_of_the_mean_size": 10.5, "mean_absolute_difference_in_changes_between_members_as_percent_of_their_mean_size": 5.9}, "PBEsol against r²SCAN+rVV10": {"on_each_member's_sign": {"agree": 2, "disagree": 0}, "on_each_pair's_order": {"agree": 1, "disagree": 0}, "mean_difference": 0.025, "mean_absolute_difference_as_percent_of_the_mean_size": 3.6, "mean_absolute_difference_in_changes_between_members_as_percent_of_their_mean_size": 15.0}, "LDA against r²SCAN+rVV10": {"on_each_member's_sign": {"agree": 2, "disagree": 0}, "on_each_pair's_order": {"agree": 1, "disagree": 0}, "mean_difference": -0.167, "mean_absolute_difference_as_percent_of_the_mean_size": 18.2, "mean_absolute_difference_in_changes_between_members_as_percent_of_their_mean_size": 3.0}, "one-shot HSE06 against r²SCAN+rVV10": {"on_each_member's_sign": {"agree": 2, "disagree": 0}, "on_each_pair's_order": {"agree": 1, "disagree": 0}, "mean_difference": -0.002, "mean_absolute_difference_as_percent_of_the_mean_size": 4.3, "mean_absolute_difference_in_changes_between_members_as_percent_of_their_mean_size": 17.8}}}, {"quantity": "the film's energy over the compound's usual crystal, against free HF at 0 K, in meV per cation", "methods_and_checks": ["Single points, in VASP unless another code is named, on r²SCAN+rVV10 structures that the learned potential PET-MAD searched, at 0 K with static nuclei. One-shot HSE06 is HSE06's energy and levels on r²SCAN+rVV10's orbitals, without self-consistency. It hasn't been checked against measurements. A search with twice the effort, from another seed, found a lower form, by over 0.02 J/m², in 3 of 34 films with an ending or moved ions that keep their phase. The largest gain was 0.09 J/m², or 8% of their mean surface energy. The records give the forms so found, but a film with no such start may have missed as much."], "members": [{"member": "2 × (HF taken up) on each face", "note": "It lies on another cut of the crystal than the one that breaks the fewest bonds, on which it ended higher or left its phase. Like films may lie on either cut, and a difference between them can be mainly due to that.", "r²SCAN+rVV10": -46.9, "r²SCAN": -88.7, "PBEsol": -30.6, "LDA": -24.5, "one-shot HSE06": -86.0}, {"member": "3 × (HF taken up) on each face", "note": "It lies on another cut of the crystal than the one that breaks the fewest bonds, on which it ended higher or left its phase. Like films may lie on either cut, and a difference between them can be mainly due to that. Some of its molecules are on no cation, and its levels depend on how those are turned, so they aren't compared.", "r²SCAN+rVV10": -125.0, "r²SCAN": -162.1, "PBEsol": -96.9, "LDA": -105.0, "one-shot HSE06": -150.2}], "agreement": {"margin": 3.0, "all methods": {"on_each_member's_sign": {"agree": 2, "disagree": 0}, "on_each_pair's_order": {"agree": 1, "disagree": 0}}, "r²SCAN against r²SCAN+rVV10": {"on_each_member's_sign": {"agree": 2, "disagree": 0}, "on_each_pair's_order": {"agree": 1, "disagree": 0}, "mean_difference": -39.5, "mean_absolute_difference_as_percent_of_the_mean_size": 45.9, "mean_absolute_difference_in_changes_between_members_as_percent_of_their_mean_size": 6.0}, "PBEsol against r²SCAN+rVV10": {"on_each_member's_sign": {"agree": 2, "disagree": 0}, "on_each_pair's_order": {"agree": 1, "disagree": 0}, "mean_difference": 22.2, "mean_absolute_difference_as_percent_of_the_mean_size": 25.8, "mean_absolute_difference_in_changes_between_members_as_percent_of_their_mean_size": 15.1}, "LDA against r²SCAN+rVV10": {"on_each_member's_sign": {"agree": 2, "disagree": 0}, "on_each_pair's_order": {"agree": 1, "disagree": 0}, "mean_difference": 21.2, "mean_absolute_difference_as_percent_of_the_mean_size": 24.7, "mean_absolute_difference_in_changes_between_members_as_percent_of_their_mean_size": 3.1}, "one-shot HSE06 against r²SCAN+rVV10": {"on_each_member's_sign": {"agree": 2, "disagree": 0}, "on_each_pair's_order": {"agree": 1, "disagree": 0}, "mean_difference": -32.1, "mean_absolute_difference_as_percent_of_the_mean_size": 37.4, "mean_absolute_difference_in_changes_between_members_as_percent_of_their_mean_size": 17.8}}}, {"quantity": "the energy of the change from the bare film, against free HF at 0 K, in eV for each (HF taken up)", "methods_and_checks": ["Single points, in VASP unless another code is named, on r²SCAN+rVV10 structures that the learned potential PET-MAD searched, at 0 K with static nuclei. One-shot HSE06 is HSE06's energy and levels on r²SCAN+rVV10's orbitals, without self-consistency. It hasn't been checked against measurements. A search with twice the effort, from another seed, found a lower form, by over 0.02 J/m², in 3 of 34 films with an ending or moved ions that keep their phase. The largest gain was 0.09 J/m², or 8% of their mean surface energy. The records give the forms so found, but a film with no such start may have missed as much."], "members": [{"member": "2 × (HF taken up) on each face", "note": "It lies on another cut of the crystal than the one that breaks the fewest bonds, on which it ended higher or left its phase. Like films may lie on either cut, and a difference between them can be mainly due to that.", "r²SCAN+rVV10": -2.838, "r²SCAN": -2.725, "PBEsol": -2.575, "LDA": -2.946, "one-shot HSE06": -2.499}, {"member": "3 × (HF taken up) on each face", "note": "It lies on another cut of the crystal than the one that breaks the fewest bonds, on which it ended higher or left its phase. Like films may lie on either cut, and a difference between them can be mainly due to that. Some of its molecules are on no cation, and its levels depend on how those are turned, so they aren't compared.", "r²SCAN+rVV10": -2.204, "r²SCAN": -2.11, "PBEsol": -1.982, "LDA": -2.286, "one-shot HSE06": -1.922}], "agreement": {"margin": 0.03, "all methods": {"on_each_member's_sign": {"agree": 2, "disagree": 0}, "on_each_pair's_order": {"agree": 1, "disagree": 0}}, "r²SCAN against r²SCAN+rVV10": {"on_each_member's_sign": {"agree": 2, "disagree": 0}, "on_each_pair's_order": {"agree": 1, "disagree": 0}, "mean_difference": 0.104, "mean_absolute_difference_as_percent_of_the_mean_size": 4.1, "mean_absolute_difference_in_changes_between_members_as_percent_of_their_mean_size": 3.0}, "PBEsol against r²SCAN+rVV10": {"on_each_member's_sign": {"agree": 2, "disagree": 0}, "on_each_pair's_order": {"agree": 1, "disagree": 0}, "mean_difference": 0.243, "mean_absolute_difference_as_percent_of_the_mean_size": 9.6, "mean_absolute_difference_in_changes_between_members_as_percent_of_their_mean_size": 6.5}, "LDA against r²SCAN+rVV10": {"on_each_member's_sign": {"agree": 2, "disagree": 0}, "on_each_pair's_order": {"agree": 1, "disagree": 0}, "mean_difference": -0.095, "mean_absolute_difference_as_percent_of_the_mean_size": 3.8, "mean_absolute_difference_in_changes_between_members_as_percent_of_their_mean_size": 4.1}, "one-shot HSE06 against r²SCAN+rVV10": {"on_each_member's_sign": {"agree": 2, "disagree": 0}, "on_each_pair's_order": {"agree": 1, "disagree": 0}, "mean_difference": 0.311, "mean_absolute_difference_as_percent_of_the_mean_size": 12.3, "mean_absolute_difference_in_changes_between_members_as_percent_of_their_mean_size": 9.0}}}, {"quantity": "the mean surface energy of its two faces, against free NH3 at 0 K, in J/m²", "methods_and_checks": ["Single points, in VASP unless another code is named, on r²SCAN+rVV10 structures that the learned potential PET-MAD searched, at 0 K with static nuclei. One-shot HSE06 is HSE06's energy and levels on r²SCAN+rVV10's orbitals, without self-consistency. r²SCAN+rVV10's adsorption energies of water, with no vibrations, against 10 heats measured on oxides' powders: 39% off on average (our mark is 25%), and 10 are too large in size; the changes between them are 59% off (mark 50%), and 26 of 33 go the right way. This missed our marks. r²SCAN+rVV10's adsorption energies of water and ammonia, with no vibrations, against 6 from thermal desorption off single faces of TiO2 and MgO: 24% off on average (our mark is 25%), and 5 are too large in size; the changes between them are 40% off (mark 50%), and 6 of 6 go the right way. This met our marks. r²SCAN+rVV10's surface energies with water, against 7 measured on powders: 62% off on average (our mark is 25%), and 0 are too large in size; the changes between them are 92% off (mark 50%), and 13 of 17 go the right way. This missed our marks. A search with twice the effort, from another seed, found a lower form, by over 0.02 J/m², in 3 of 34 films with an ending or moved ions that keep their phase. The largest gain was 0.09 J/m², or 8% of their mean surface energy. The records give the forms so found, but a film with no such start may have missed as much."], "members": [{"member": "1 × (NH3 taken up) on each face", "note": "It lies on another cut of the crystal than the one that breaks the fewest bonds, on which it ended higher or left its phase. Like films may lie on either cut, and a difference between them can be mainly due to that.", "r²SCAN+rVV10": 0.996, "r²SCAN": 0.86, "PBEsol": 0.754, "LDA": 0.724, "one-shot HSE06": 0.781}, {"member": "2 × (NH3 taken up) on each face", "note": "It lies on another cut of the crystal than the one that breaks the fewest bonds, on which it ended higher or left its phase. Like films may lie on either cut, and a difference between them can be mainly due to that.", "r²SCAN+rVV10": 0.506, "r²SCAN": 0.456, "PBEsol": 0.387, "LDA": 0.209, "one-shot HSE06": 0.468}], "agreement": {"margin": 0.02, "all methods": {"on_each_member's_sign": {"agree": 2, "disagree": 0}, "on_each_pair's_order": {"agree": 1, "disagree": 0}}, "r²SCAN against r²SCAN+rVV10": {"on_each_member's_sign": {"agree": 2, "disagree": 0}, "on_each_pair's_order": {"agree": 1, "disagree": 0}, "mean_difference": -0.093, "mean_absolute_difference_as_percent_of_the_mean_size": 12.4, "mean_absolute_difference_in_changes_between_members_as_percent_of_their_mean_size": 17.6}, "PBEsol against r²SCAN+rVV10": {"on_each_member's_sign": {"agree": 2, "disagree": 0}, "on_each_pair's_order": {"agree": 1, "disagree": 0}, "mean_difference": -0.18, "mean_absolute_difference_as_percent_of_the_mean_size": 24.0, "mean_absolute_difference_in_changes_between_members_as_percent_of_their_mean_size": 25.1}, "LDA against r²SCAN+rVV10": {"on_each_member's_sign": {"agree": 2, "disagree": 0}, "on_each_pair's_order": {"agree": 1, "disagree": 0}, "mean_difference": -0.285, "mean_absolute_difference_as_percent_of_the_mean_size": 37.9, "mean_absolute_difference_in_changes_between_members_as_percent_of_their_mean_size": 5.1}, "one-shot HSE06 against r²SCAN+rVV10": {"on_each_member's_sign": {"agree": 2, "disagree": 0}, "on_each_pair's_order": {"agree": 1, "disagree": 0}, "mean_difference": -0.126, "mean_absolute_difference_as_percent_of_the_mean_size": 16.8, "mean_absolute_difference_in_changes_between_members_as_percent_of_their_mean_size": 36.1}}}, {"quantity": "the film's energy over the compound's usual crystal, against free NH3 at 0 K, in meV per cation", "methods_and_checks": ["Single points, in VASP unless another code is named, on r²SCAN+rVV10 structures that the learned potential PET-MAD searched, at 0 K with static nuclei. One-shot HSE06 is HSE06's energy and levels on r²SCAN+rVV10's orbitals, without self-consistency. r²SCAN+rVV10's adsorption energies of water, with no vibrations, against 10 heats measured on oxides' powders: 39% off on average (our mark is 25%), and 10 are too large in size; the changes between them are 59% off (mark 50%), and 26 of 33 go the right way. This missed our marks. r²SCAN+rVV10's adsorption energies of water and ammonia, with no vibrations, against 6 from thermal desorption off single faces of TiO2 and MgO: 24% off on average (our mark is 25%), and 5 are too large in size; the changes between them are 40% off (mark 50%), and 6 of 6 go the right way. This met our marks. r²SCAN+rVV10's surface energies with water, against 7 measured on powders: 62% off on average (our mark is 25%), and 0 are too large in size; the changes between them are 92% off (mark 50%), and 13 of 17 go the right way. This missed our marks. A search with twice the effort, from another seed, found a lower form, by over 0.02 J/m², in 3 of 34 films with an ending or moved ions that keep their phase. The largest gain was 0.09 J/m², or 8% of their mean surface energy. The records give the forms so found, but a film with no such start may have missed as much."], "members": [{"member": "1 × (NH3 taken up) on each face", "note": "It lies on another cut of the crystal than the one that breaks the fewest bonds, on which it ended higher or left its phase. Like films may lie on either cut, and a difference between them can be mainly due to that.", "r²SCAN+rVV10": 254.0, "r²SCAN": 207.4, "PBEsol": 228.8, "LDA": 256.5, "one-shot HSE06": 183.9}, {"member": "2 × (NH3 taken up) on each face", "note": "It lies on another cut of the crystal than the one that breaks the fewest bonds, on which it ended higher or left its phase. Like films may lie on either cut, and a difference between them can be mainly due to that.", "r²SCAN+rVV10": 166.9, "r²SCAN": 135.7, "PBEsol": 163.4, "LDA": 164.9, "one-shot HSE06": 128.3}], "agreement": {"margin": 3.0, "all methods": {"on_each_member's_sign": {"agree": 2, "disagree": 0}, "on_each_pair's_order": {"agree": 1, "disagree": 0}}, "r²SCAN against r²SCAN+rVV10": {"on_each_member's_sign": {"agree": 2, "disagree": 0}, "on_each_pair's_order": {"agree": 1, "disagree": 0}, "mean_difference": -38.9, "mean_absolute_difference_as_percent_of_the_mean_size": 18.5, "mean_absolute_difference_in_changes_between_members_as_percent_of_their_mean_size": 17.7}, "PBEsol against r²SCAN+rVV10": {"on_each_member's_sign": {"agree": 2, "disagree": 0}, "on_each_pair's_order": {"agree": 1, "disagree": 0}, "mean_difference": -14.3, "mean_absolute_difference_as_percent_of_the_mean_size": 6.8, "mean_absolute_difference_in_changes_between_members_as_percent_of_their_mean_size": 24.9}, "LDA against r²SCAN+rVV10": {"on_each_member's_sign": {"agree": 2, "disagree": 0}, "on_each_pair's_order": {"agree": 1, "disagree": 0}, "mean_difference": 0.25, "mean_absolute_difference_as_percent_of_the_mean_size": 1.1, "mean_absolute_difference_in_changes_between_members_as_percent_of_their_mean_size": 5.2}, "one-shot HSE06 against r²SCAN+rVV10": {"on_each_member's_sign": {"agree": 2, "disagree": 0}, "on_each_pair's_order": {"agree": 1, "disagree": 0}, "mean_difference": -54.3, "mean_absolute_difference_as_percent_of_the_mean_size": 25.8, "mean_absolute_difference_in_changes_between_members_as_percent_of_their_mean_size": 36.2}}}, {"quantity": "the energy of the change from the bare film, against free NH3 at 0 K, in eV for each (NH3 taken up)", "methods_and_checks": ["Single points, in VASP unless another code is named, on r²SCAN+rVV10 structures that the learned potential PET-MAD searched, at 0 K with static nuclei. One-shot HSE06 is HSE06's energy and levels on r²SCAN+rVV10's orbitals, without self-consistency. r²SCAN+rVV10's adsorption energies of water, with no vibrations, against 10 heats measured on oxides' powders: 39% off on average (our mark is 25%), and 10 are too large in size; the changes between them are 59% off (mark 50%), and 26 of 33 go the right way. This missed our marks. r²SCAN+rVV10's adsorption energies of water and ammonia, with no vibrations, against 6 from thermal desorption off single faces of TiO2 and MgO: 24% off on average (our mark is 25%), and 5 are too large in size; the changes between them are 40% off (mark 50%), and 6 of 6 go the right way. This met our marks. r²SCAN+rVV10's surface energies with water, against 7 measured on powders: 62% off on average (our mark is 25%), and 0 are too large in size; the changes between them are 92% off (mark 50%), and 13 of 17 go the right way. This missed our marks. A search with twice the effort, from another seed, found a lower form, by over 0.02 J/m², in 3 of 34 films with an ending or moved ions that keep their phase. The largest gain was 0.09 J/m², or 8% of their mean surface energy. The records give the forms so found, but a film with no such start may have missed as much."], "members": [{"member": "1 × (NH3 taken up) on each face", "note": "It lies on another cut of the crystal than the one that breaks the fewest bonds, on which it ended higher or left its phase. Like films may lie on either cut, and a difference between them can be mainly due to that.", "r²SCAN+rVV10": -2.066, "r²SCAN": -1.896, "PBEsol": -2.038, "LDA": -2.521, "one-shot HSE06": -1.758}, {"member": "2 × (NH3 taken up) on each face", "note": "It lies on another cut of the crystal than the one that breaks the fewest bonds, on which it ended higher or left its phase. Like films may lie on either cut, and a difference between them can be mainly due to that.", "r²SCAN+rVV10": -1.555, "r²SCAN": -1.378, "PBEsol": -1.411, "LDA": -1.81, "one-shot HSE06": -1.213}], "agreement": {"margin": 0.03, "all methods": {"on_each_member's_sign": {"agree": 2, "disagree": 0}, "on_each_pair's_order": {"agree": 1, "disagree": 0}}, "r²SCAN against r²SCAN+rVV10": {"on_each_member's_sign": {"agree": 2, "disagree": 0}, "on_each_pair's_order": {"agree": 1, "disagree": 0}, "mean_difference": 0.173, "mean_absolute_difference_as_percent_of_the_mean_size": 9.6, "mean_absolute_difference_in_changes_between_members_as_percent_of_their_mean_size": 1.4}, "PBEsol against r²SCAN+rVV10": {"on_each_member's_sign": {"agree": 2, "disagree": 0}, "on_each_pair's_order": {"agree": 1, "disagree": 0}, "mean_difference": 0.086, "mean_absolute_difference_as_percent_of_the_mean_size": 4.8, "mean_absolute_difference_in_changes_between_members_as_percent_of_their_mean_size": 22.7}, "LDA against r²SCAN+rVV10": {"on_each_member's_sign": {"agree": 2, "disagree": 0}, "on_each_pair's_order": {"agree": 1, "disagree": 0}, "mean_difference": -0.355, "mean_absolute_difference_as_percent_of_the_mean_size": 19.6, "mean_absolute_difference_in_changes_between_members_as_percent_of_their_mean_size": 39.1}, "one-shot HSE06 against r²SCAN+rVV10": {"on_each_member's_sign": {"agree": 2, "disagree": 0}, "on_each_pair's_order": {"agree": 1, "disagree": 0}, "mean_difference": 0.325, "mean_absolute_difference_as_percent_of_the_mean_size": 18.0, "mean_absolute_difference_in_changes_between_members_as_percent_of_their_mean_size": 6.7}}}, {"quantity": "the mean surface energy of its two faces, against free HF and H2O at 0 K, in J/m²", "methods_and_checks": ["Single points, in VASP unless another code is named, on r²SCAN+rVV10 structures that the learned potential PET-MAD searched, at 0 K with static nuclei. One-shot HSE06 is HSE06's energy and levels on r²SCAN+rVV10's orbitals, without self-consistency. It hasn't been checked against measurements. A search with twice the effort, from another seed, found a lower form, by over 0.02 J/m², in 3 of 34 films with an ending or moved ions that keep their phase. The largest gain was 0.09 J/m², or 8% of their mean surface energy. The records give the forms so found, but a film with no such start may have missed as much."], "members": [{"member": "1 × (O replaced by 2 F) on each face", "note": "It lies on another cut of the crystal than the one that breaks the fewest bonds, on which it ended higher or left its phase. Like films may lie on either cut, and a difference between them can be mainly due to that.", "r²SCAN+rVV10": 0.661, "r²SCAN": 0.48, "PBEsol": 0.548, "LDA": 0.575, "one-shot HSE06": 0.441}, {"member": "2 × (O replaced by 2 F) on each face", "note": "It lies on another cut of the crystal than the one that breaks the fewest bonds, on which it ended higher or left its phase. Like films may lie on either cut, and a difference between them can be mainly due to that.", "r²SCAN+rVV10": -0.977, "r²SCAN": -1.124, "PBEsol": -0.927, "LDA": -1.027, "one-shot HSE06": -1.038}], "agreement": {"margin": 0.02, "all methods": {"on_each_member's_sign": {"agree": 2, "disagree": 0}, "on_each_pair's_order": {"agree": 1, "disagree": 0}}, "r²SCAN against r²SCAN+rVV10": {"on_each_member's_sign": {"agree": 2, "disagree": 0}, "on_each_pair's_order": {"agree": 1, "disagree": 0}, "mean_difference": -0.164, "mean_absolute_difference_as_percent_of_the_mean_size": 20.0, "mean_absolute_difference_in_changes_between_members_as_percent_of_their_mean_size": 2.1}, "PBEsol against r²SCAN+rVV10": {"on_each_member's_sign": {"agree": 2, "disagree": 0}, "on_each_pair's_order": {"agree": 1, "disagree": 0}, "mean_difference": -0.0315, "mean_absolute_difference_as_percent_of_the_mean_size": 10.0, "mean_absolute_difference_in_changes_between_members_as_percent_of_their_mean_size": 10.0}, "LDA against r²SCAN+rVV10": {"on_each_member's_sign": {"agree": 2, "disagree": 0}, "on_each_pair's_order": {"agree": 1, "disagree": 0}, "mean_difference": -0.068, "mean_absolute_difference_as_percent_of_the_mean_size": 8.3, "mean_absolute_difference_in_changes_between_members_as_percent_of_their_mean_size": 2.2}, "one-shot HSE06 against r²SCAN+rVV10": {"on_each_member's_sign": {"agree": 2, "disagree": 0}, "on_each_pair's_order": {"agree": 1, "disagree": 0}, "mean_difference": -0.141, "mean_absolute_difference_as_percent_of_the_mean_size": 17.2, "mean_absolute_difference_in_changes_between_members_as_percent_of_their_mean_size": 9.7}}}, {"quantity": "the film's energy over the compound's usual crystal, against free HF and H2O at 0 K, in meV per cation", "methods_and_checks": ["Single points, in VASP unless another code is named, on r²SCAN+rVV10 structures that the learned potential PET-MAD searched, at 0 K with static nuclei. One-shot HSE06 is HSE06's energy and levels on r²SCAN+rVV10's orbitals, without self-consistency. It hasn't been checked against measurements. A search with twice the effort, from another seed, found a lower form, by over 0.02 J/m², in 3 of 34 films with an ending or moved ions that keep their phase. The largest gain was 0.09 J/m², or 8% of their mean surface energy. The records give the forms so found, but a film with no such start may have missed as much."], "members": [{"member": "1 × (O replaced by 2 F) on each face", "note": "It lies on another cut of the crystal than the one that breaks the fewest bonds, on which it ended higher or left its phase. Like films may lie on either cut, and a difference between them can be mainly due to that.", "r²SCAN+rVV10": 194.4, "r²SCAN": 139.8, "PBEsol": 192.0, "LDA": 230.1, "one-shot HSE06": 123.6}, {"member": "2 × (O replaced by 2 F) on each face", "note": "It lies on another cut of the crystal than the one that breaks the fewest bonds, on which it ended higher or left its phase. Like films may lie on either cut, and a difference between them can be mainly due to that.", "r²SCAN+rVV10": -96.8, "r²SCAN": -145.2, "PBEsol": -70.1, "LDA": -54.8, "one-shot HSE06": -139.3}], "agreement": {"margin": 3.0, "all methods": {"on_each_member's_sign": {"agree": 2, "disagree": 0}, "on_each_pair's_order": {"agree": 1, "disagree": 0}}, "r²SCAN against r²SCAN+rVV10": {"on_each_member's_sign": {"agree": 2, "disagree": 0}, "on_each_pair's_order": {"agree": 1, "disagree": 0}, "mean_difference": -51.5, "mean_absolute_difference_as_percent_of_the_mean_size": 35.4, "mean_absolute_difference_in_changes_between_members_as_percent_of_their_mean_size": 2.1}, "PBEsol against r²SCAN+rVV10": {"on_each_member's_sign": {"agree": 2, "disagree": 0}, "on_each_pair's_order": {"agree": 1, "disagree": 0}, "mean_difference": 12.1, "mean_absolute_difference_as_percent_of_the_mean_size": 10.0, "mean_absolute_difference_in_changes_between_members_as_percent_of_their_mean_size": 10.0}, "LDA against r²SCAN+rVV10": {"on_each_member's_sign": {"agree": 2, "disagree": 0}, "on_each_pair's_order": {"agree": 1, "disagree": 0}, "mean_difference": 38.8, "mean_absolute_difference_as_percent_of_the_mean_size": 26.7, "mean_absolute_difference_in_changes_between_members_as_percent_of_their_mean_size": 2.2}, "one-shot HSE06 against r²SCAN+rVV10": {"on_each_member's_sign": {"agree": 2, "disagree": 0}, "on_each_pair's_order": {"agree": 1, "disagree": 0}, "mean_difference": -56.7, "mean_absolute_difference_as_percent_of_the_mean_size": 38.9, "mean_absolute_difference_in_changes_between_members_as_percent_of_their_mean_size": 9.7}}}, {"quantity": "the energy of the change from the bare film, against free HF and H2O at 0 K, in eV for each (O replaced by 2 F)", "methods_and_checks": ["Single points, in VASP unless another code is named, on r²SCAN+rVV10 structures that the learned potential PET-MAD searched, at 0 K with static nuclei. One-shot HSE06 is HSE06's energy and levels on r²SCAN+rVV10's orbitals, without self-consistency. It hasn't been checked against measurements. A search with twice the effort, from another seed, found a lower form, by over 0.02 J/m², in 3 of 34 films with an ending or moved ions that keep their phase. The largest gain was 0.09 J/m², or 8% of their mean surface energy. The records give the forms so found, but a film with no such start may have missed as much."], "members": [{"member": "1 × (O replaced by 2 F) on each face", "note": "It lies on another cut of the crystal than the one that breaks the fewest bonds, on which it ended higher or left its phase. Like films may lie on either cut, and a difference between them can be mainly due to that.", "r²SCAN+rVV10": -2.781, "r²SCAN": -2.707, "PBEsol": -2.479, "LDA": -2.837, "one-shot HSE06": -2.482}, {"member": "2 × (O replaced by 2 F) on each face", "note": "It lies on another cut of the crystal than the one that breaks the fewest bonds, on which it ended higher or left its phase. Like films may lie on either cut, and a difference between them can be mainly due to that.", "r²SCAN+rVV10": -3.138, "r²SCAN": -3.063, "PBEsol": -2.812, "LDA": -3.128, "one-shot HSE06": -2.818}], "agreement": {"margin": 0.03, "all methods": {"on_each_member's_sign": {"agree": 2, "disagree": 0}, "on_each_pair's_order": {"agree": 1, "disagree": 0}}, "r²SCAN against r²SCAN+rVV10": {"on_each_member's_sign": {"agree": 2, "disagree": 0}, "on_each_pair's_order": {"agree": 1, "disagree": 0}, "mean_difference": 0.0745, "mean_absolute_difference_as_percent_of_the_mean_size": 2.5, "mean_absolute_difference_in_changes_between_members_as_percent_of_their_mean_size": 0.3}, "PBEsol against r²SCAN+rVV10": {"on_each_member's_sign": {"agree": 2, "disagree": 0}, "on_each_pair's_order": {"agree": 1, "disagree": 0}, "mean_difference": 0.314, "mean_absolute_difference_as_percent_of_the_mean_size": 10.6, "mean_absolute_difference_in_changes_between_members_as_percent_of_their_mean_size": 6.7}, "LDA against r²SCAN+rVV10": {"on_each_member's_sign": {"agree": 2, "disagree": 0}, "on_each_pair's_order": {"agree": 1, "disagree": 0}, "mean_difference": -0.023, "mean_absolute_difference_as_percent_of_the_mean_size": 1.1, "mean_absolute_difference_in_changes_between_members_as_percent_of_their_mean_size": 18.5}, "one-shot HSE06 against r²SCAN+rVV10": {"on_each_member's_sign": {"agree": 2, "disagree": 0}, "on_each_pair's_order": {"agree": 1, "disagree": 0}, "mean_difference": 0.309, "mean_absolute_difference_as_percent_of_the_mean_size": 10.5, "mean_absolute_difference_in_changes_between_members_as_percent_of_their_mean_size": 5.9}}}, {"quantity": "the mean surface energy of its two faces, against free NH3 and H2O at 0 K, in J/m²", "methods_and_checks": ["Single points, in VASP unless another code is named, on r²SCAN+rVV10 structures that the learned potential PET-MAD searched, at 0 K with static nuclei. One-shot HSE06 is HSE06's energy and levels on r²SCAN+rVV10's orbitals, without self-consistency. It hasn't been checked against measurements. A search with twice the effort, from another seed, found a lower form, by over 0.02 J/m², in 3 of 34 films with an ending or moved ions that keep their phase. The largest gain was 0.09 J/m², or 8% of their mean surface energy. The records give the forms so found, but a film with no such start may have missed as much."], "members": [{"member": "2 × (O replaced by NH) on each face", "note": "It lies on another cut of the crystal than the one that breaks the fewest bonds, on which it ended higher or left its phase. Like films may lie on either cut, and a difference between them can be mainly due to that.", "r²SCAN+rVV10": 2.766, "r²SCAN": 2.584, "PBEsol": 2.393, "LDA": 2.57, "one-shot HSE06": 2.358}, {"member": "1 × (3 O replaced by 2 N) on each face", "note": "It lies on another cut of the crystal than the one that breaks the fewest bonds, on which it ended higher or left its phase. Like films may lie on either cut, and a difference between them can be mainly due to that.", "r²SCAN+rVV10": 4.626, "r²SCAN": 4.39, "PBEsol": 3.98, "LDA": 4.379, "one-shot HSE06": 4.001}], "agreement": {"margin": 0.02, "all methods": {"on_each_member's_sign": {"agree": 2, "disagree": 0}, "on_each_pair's_order": {"agree": 1, "disagree": 0}}, "r²SCAN against r²SCAN+rVV10": {"on_each_member's_sign": {"agree": 2, "disagree": 0}, "on_each_pair's_order": {"agree": 1, "disagree": 0}, "mean_difference": -0.209, "mean_absolute_difference_as_percent_of_the_mean_size": 5.7, "mean_absolute_difference_in_changes_between_members_as_percent_of_their_mean_size": 2.9}, "PBEsol against r²SCAN+rVV10": {"on_each_member's_sign": {"agree": 2, "disagree": 0}, "on_each_pair's_order": {"agree": 1, "disagree": 0}, "mean_difference": -0.51, "mean_absolute_difference_as_percent_of_the_mean_size": 13.8, "mean_absolute_difference_in_changes_between_members_as_percent_of_their_mean_size": 14.7}, "LDA against r²SCAN+rVV10": {"on_each_member's_sign": {"agree": 2, "disagree": 0}, "on_each_pair's_order": {"agree": 1, "disagree": 0}, "mean_difference": -0.222, "mean_absolute_difference_as_percent_of_the_mean_size": 6.0, "mean_absolute_difference_in_changes_between_members_as_percent_of_their_mean_size": 2.7}, "one-shot HSE06 against r²SCAN+rVV10": {"on_each_member's_sign": {"agree": 2, "disagree": 0}, "on_each_pair's_order": {"agree": 1, "disagree": 0}, "mean_difference": -0.516, "mean_absolute_difference_as_percent_of_the_mean_size": 14.0, "mean_absolute_difference_in_changes_between_members_as_percent_of_their_mean_size": 11.7}}}, {"quantity": "the film's energy over the compound's usual crystal, against free NH3 and H2O at 0 K, in meV per cation", "methods_and_checks": ["Single points, in VASP unless another code is named, on r²SCAN+rVV10 structures that the learned potential PET-MAD searched, at 0 K with static nuclei. One-shot HSE06 is HSE06's energy and levels on r²SCAN+rVV10's orbitals, without self-consistency. It hasn't been checked against measurements. A search with twice the effort, from another seed, found a lower form, by over 0.02 J/m², in 3 of 34 films with an ending or moved ions that keep their phase. The largest gain was 0.09 J/m², or 8% of their mean surface energy. The records give the forms so found, but a film with no such start may have missed as much."], "members": [{"member": "2 × (O replaced by NH) on each face", "note": "It lies on another cut of the crystal than the one that breaks the fewest bonds, on which it ended higher or left its phase. Like films may lie on either cut, and a difference between them can be mainly due to that.", "r²SCAN+rVV10": 568.6, "r²SCAN": 514.0, "PBEsol": 520.0, "LDA": 584.7, "one-shot HSE06": 464.4}, {"member": "1 × (3 O replaced by 2 N) on each face", "note": "It lies on another cut of the crystal than the one that breaks the fewest bonds, on which it ended higher or left its phase. Like films may lie on either cut, and a difference between them can be mainly due to that.", "r²SCAN+rVV10": 899.3, "r²SCAN": 835.0, "PBEsol": 802.2, "LDA": 906.3, "one-shot HSE06": 756.4}], "agreement": {"margin": 3.0, "all methods": {"on_each_member's_sign": {"agree": 2, "disagree": 0}, "on_each_pair's_order": {"agree": 1, "disagree": 0}}, "r²SCAN against r²SCAN+rVV10": {"on_each_member's_sign": {"agree": 2, "disagree": 0}, "on_each_pair's_order": {"agree": 1, "disagree": 0}, "mean_difference": -59.4, "mean_absolute_difference_as_percent_of_the_mean_size": 8.1, "mean_absolute_difference_in_changes_between_members_as_percent_of_their_mean_size": 2.9}, "PBEsol against r²SCAN+rVV10": {"on_each_member's_sign": {"agree": 2, "disagree": 0}, "on_each_pair's_order": {"agree": 1, "disagree": 0}, "mean_difference": -72.8, "mean_absolute_difference_as_percent_of_the_mean_size": 9.9, "mean_absolute_difference_in_changes_between_members_as_percent_of_their_mean_size": 14.7}, "LDA against r²SCAN+rVV10": {"on_each_member's_sign": {"agree": 2, "disagree": 0}, "on_each_pair's_order": {"agree": 1, "disagree": 0}, "mean_difference": 11.6, "mean_absolute_difference_as_percent_of_the_mean_size": 1.6, "mean_absolute_difference_in_changes_between_members_as_percent_of_their_mean_size": 2.8}, "one-shot HSE06 against r²SCAN+rVV10": {"on_each_member's_sign": {"agree": 2, "disagree": 0}, "on_each_pair's_order": {"agree": 1, "disagree": 0}, "mean_difference": -124.0, "mean_absolute_difference_as_percent_of_the_mean_size": 16.8, "mean_absolute_difference_in_changes_between_members_as_percent_of_their_mean_size": 11.7}}}]}